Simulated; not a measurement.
{"formula": "Sr3NiInO6", "space_group": "C2/c", "property": "relaxed structure and formation energy", "method": {"name": "r²SCAN+U (U = 2.4 eV on Ni)", "program": "dft", "known_error": "On oxides and halides with a U in our tests, it missed measured formation enthalpies by 0.03 eV per atom and volumes by 1% on average. Its competing phases and elements may have used any of our builds. Put on one zero, their energies agreed within 0.13 meV per atom in nine of ten, but about one magnetic run in fifty ended in another state."}, "notes": ["A learned potential took the relaxation's first steps, and DFT finished it. No distortion of lower symmetry was looked for, except any that an order of spins or orbitals brings, so the crystal may be unstable against one.", "The hull is built from a list of measured and predicted phases of these elements, in the same method. Most of those were relaxed by a learned potential and then loosely by DFT, which in a few left the potential's cell as it was.", "The energies of the metals with a U, and of O₂, F₂ and Cl₂, each have a shift that is fitted to measured formation enthalpies.", "A label such as Sr1 counts that element's sites, in the structure's order.", "In our tests on oxides, the gap in r²SCAN with a U missed measured ones by 0.5 eV on average, and was about as often too wide as too narrow.", "r²SCAN+U can choose the wrong magnetic order, or give one to a crystal that really has none."], "caution": "Some of these results are doubtful; see the notes after them.", "structure": {"cell": {"a": 9.063, "b": 9.616, "c": 6.85, "beta": 92.45}, "sites": [["Sr", "4e", 0, 0.1192, 0.25], ["Sr", "8f", 0.1865, 0.4333, 0.3794], ["Ni", "4c", 0.25, 0.25, 0], ["In", "4e", 0, 0.7446, 0.25], ["O", "8f", 0.0696, 0.3469, 0.0451], ["O", "8f", 0.1258, 0.0929, 0.9136], ["O", "8f", 0.2221, 0.3214, 0.7048]], "relaxed_in": "r²SCAN+U (U = 2.4 eV on Ni)", "before_relaxation": {"source": "a calculated one from the Alexandria database", "space_group": "C2/c", "cell": {"a": 9.169, "b": 9.716, "c": 6.914, "beta": 92.37}, "sites": [["Sr", "4e", 0, 0.119, 0.25], ["Sr", "8f", 0.1862, 0.433, 0.3804], ["Ni", "4c", 0.25, 0.25, 0], ["In", "4e", 0, 0.7449, 0.25], ["O", "8f", 0.0696, 0.3471, 0.0465], ["O", "8f", 0.1256, 0.0919, 0.9138], ["O", "8f", 0.2224, 0.3216, 0.7049]]}}, "values": {"formation_energy_eV_per_atom": -2.409, "energy_above_hull_meV_per_atom": 0, "band_gap_eV": 0.83, "gap_is_direct": false, "least_direct_gap_eV": 0.98, "density_g_per_cm3": 5.93, "volume_Å3_per_atom": 13.56, "magnetic_order": "ferromagnetic", "kind_of_order_is_decided_in_this_method": false, "net_moment_μB_per_formula_unit": 1.0, "dimensions_of_bonding": 3, "is_polar": false, "nearest_neighbours_Å": {"Ni–O": 1.92, "In–O": 2.15, "Sr–O": 2.48}, "neighbours": {"Sr1 and Sr2": "8 O at 2.48 to 2.70 Å", "Ni": "6 O (2 at 1.92, 2 at 1.96 and 2 at 2.14 Å) [NiO₆ octahedron, uneven bonds, angles 85 to 95°]", "In": "6 O (2 at 2.15, 2 at 2.21 and 2 at 2.27 Å) [distorted InO₆ trigonal prism]", "O1, O2 and O3": "1 Ni at 1.92 to 2.14 Å, 1 In at 2.15 to 2.27 Å and 4 Sr at 2.48 to 2.70 Å"}, "shortest_distances_of_other_pairs_Å": {"Ni–In": 2.78, "Sr–Ni": 3.16, "Sr–Sr": 3.5, "Sr–In": 3.52}, "lowest_mixture_of_other_formulas": [{"formula": "Sr3Ni2O6", "space_group": "R-3c", "share_of_atoms": 0.5, "formation_energy_eV_per_atom": -2.205, "structure_is_by_analogy": true}, {"formula": "SrIn2O4", "space_group": "Pnma", "share_of_atoms": 0.318, "formation_energy_eV_per_atom": -2.327, "structure_is_from": "the Materials Project"}, {"formula": "SrO", "space_group": "Fm-3m", "share_of_atoms": 0.182, "formation_energy_eV_per_atom": -3.05, "structure_is_from": "the Materials Project"}], "energy_above_that_mixture_meV_per_atom": -12}, "notes_on_the_results": {"notes": ["Through its 8 O, each Sr shares faces with 4 Sr and 2 Ni, edges with 4 Sr and 3 In, and corners with 4 Sr, 2 Ni and 2 In. Through its 6 O, Ni shares faces with 6 Sr and 2 In, and corners with 6 Sr. Through its 6 O, In shares faces with 2 Ni, edges with 9 Sr, and corners with 6 Sr.", "The formation energy is relative to fcc Sr (ferromagnetic in r²SCAN, unlike the real metal; the moments lower that metal by about 8 meV per Sr atom), Ni's fitted energy, tetragonal In and O₂'s fitted energy.", "Another structure of this formula, one from the Materials Project in space group P2_1/c, lies 1 meV per atom below the crystal, which counts as a tie, and has nearly the same volume.", "Another structure of this formula, one from the Materials Project in space group R-3c, lies 16 meV per atom above the crystal.", "The magnetic order is undecided, since the lowest states are too close to rank with confidence.", "The gap depends on the order: in r²SCAN+U and on the same k-points, another state, with opposed spins and no net moment, has a gap that is 0.17 eV wider.", "Occupations of the d shells' natural orbitals, out of 1 for each spin, with U = 2.4 eV on Ni: Ni, majority 1.00 × 3, 0.99, 0.62 and minority 1.00 × 2, 0.99, 0.36, 0.26.", "The electrons with a U may settle in several states, and this is the lowest that a search found in this cell.", "The band gap is indirect, from a point near k = (0.8, 0, −0.5) to Γ. Both edges of the gap belong to the majority spin. The least direct gap within one spin lies at a point near k = (0.16, 0, −0.48). Here k is in the reciprocal axes of the conventional cell."]}, "run_times": {"relaxation_and_ground_state": ["The learned potential PET-OMat, first guess at the structure, which DFT may not use (22 atoms): 8 s on 4 vCPUs (AMD EPYC).", "r²SCAN+U single point, 7 runs (22 atoms): from 15 s (75 k-points, light settings) to 25 s (32 k-points, spin-polarised) on 4 vCPUs (AMD EPYC), summing to 2.3 min.", "r²SCAN+U single point, 15 runs (spin-polarised): from 11 s (22 atoms, 72 k-points, light settings) to 69 s (44 atoms, 64 k-points) on 16 vCPUs (AMD EPYC), summing to 7.1 min.", "r²SCAN+U search for the lowest filling of the orbitals, 3 runs (22 atoms, spin-polarised, light settings): from 17 s (8 k-points) to 74 s (12 k-points) on 4 vCPUs (AMD EPYC), summing to 1.9 min.", "r²SCAN+U relaxation, 2 runs (22 atoms, spin-polarised): 21 s (128 k-points, 2 steps) and 33 s (75 k-points, 7 steps) on 16 vCPUs (AMD EPYC).", "r²SCAN+U single point with band energies, 3 runs (22 atoms, 128 k-points, spin-polarised): from 22 s (bands at 25 k-points) to 48 s (bands at 114 k-points) on 16 vCPUs (AMD EPYC), summing to 95 s.", "Together these used 2.8 vCPU-hours."]}}